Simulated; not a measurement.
{"formula": "SrGaTcO5", "space_group": "C2/c", "property": "refractive index and optical absorption", "method": {"name": "r²SCAN by independent particles, moved to HSE06's gap, without excitons, local fields, phonons or spin–orbit coupling", "program": "dft", "known_error": "Our tests don't cover a spectrum that fails its checks."}, "notes": ["Optical spectrum by independent particles, in the DFT code with r²SCAN, without excitons, local fields, phonons or spin–orbit coupling. Every transition is moved up by 1.20 eV, which makes the least direct gap 1.26 eV, as in HSE06. That is also its band gap.", "The remaining notes are on the crystal's structure and ground state.", "r²SCAN can choose the wrong magnetic order, or give one to a crystal that really has none."], "caution": "Some of these results are doubtful; see the notes after them.", "values": {"refractive_index_at_589_nm": null, "onset_of_direct_absorption_at_1_per_μm_eV": null}, "structure": {"cell": {"a": 6.851, "b": 9.211, "c": 7.3, "beta": 114}, "sites": [["Sr", "4e", 0, 0.332, 0.25], ["Ga", "4e", 0, 0.6909, 0.25], ["Tc", "4a", 0, 0, 0], ["O", "4e", 0, 0.0481, 0.25], ["O", "8f", 0.0988, 0.2011, 0.5944], ["O", "8f", 0.2006, 0.4388, 0.9143]], "relaxed_in": "r²SCAN", "starting_structure": "a calculated one from the Alexandria database"}, "ground_state": {"method": "r²SCAN", "program": "dft", "energy_above_hull_meV_per_atom": 50, "magnetic_order": "antiferromagnetic"}, "notes_on_the_results": {"notes": ["The unshifted direct gap is under 0.15 eV. The dipoles grow as one over that gap, and a shift doesn't shrink them, so the absorption near the edge can be far too high. So none of the figures in these notes is given as a value.", "The transition across r²SCAN's least direct gap is weak: its Kane energy 2|p|²/m is 0.51 eV, as a mean over polarisations. No transition at that point up to 3.0 eV higher has a mean Kane energy of 1 eV. But absorption is strong just above that gap, from transitions at other k-points, so this one doesn't describe the edge, which is given no Kane energy.", "Averaged over polarisations, absorption reaches 1 per μm (10⁴ cm⁻¹) at 1.26 eV, which is at the band gap of 1.26 eV, and 10 per μm at 1.26 eV. At 589 nm (2.10 eV) it is 68 per μm.", "Up to 8 eV, the mean ε₂, smoothed by 0.1 eV, has peaks of 162 at 1.3 eV, 0.81 at 2.6 eV, 2.1 at 3.2 eV and 5.1 at 4.8 eV.", "With the ions held, the mean permittivity is 27.51 in the static limit, for a long-wave index of 5.24 and a birefringence of 6.336. At 589 nm the mean refractive index is 0.09 (0.09 along c, 2.24 perpendicular to the bc plane and 2.32 along b), with a birefringence of 2.232. That photon's energy lies above the direct gap, so the index there is the real part of a complex one, and can change fast with the wavelength. The mean index rises by 0.0484 from 656 to 486 nm, for an Abbe number of -18.8, which doesn't count, since the crystal absorbs at or near those wavelengths.", "Sunlight (AM1.5G) offers 37.2 mA/cm² above the band gap of 1.26 eV, of which a film 500 nm thick on a mirror, with no reflection at its front, absorbs 37.2. With only the radiative loss of a perfect absorber with that gap, the film's efficiency would be 33.0%.", "The shift exceeds the gap that it corrects, so the strength of the absorption near the edge is uncertain. In a magnet one shift for all transitions is crude, and those within an ion's own shell, which colour many such crystals, are missing.", "HSE06 can hold up moments and open a false gap in a compound of a 4d or 5d metal that is really a metal, as many ruthenates and molybdates are.", "The remaining notes are on the crystal's structure and ground state.", "Without a U, the gap in r²SCAN of a compound with moments on an open d shell can be several times too narrow."]}, "run_times": {"this_property": ["HSE06 single point with band energies (32 atoms, 3×3×3 k-mesh, bands at 10 k-points, spin-polarised): 3.0 min on 16 vCPUs (Intel Xeon).", "r²SCAN single point with independent-particle optics (32 atoms, 90 k-points, 268 bands, k·p interpolation between the k-points, spin-polarised): 1.8 min on 16 vCPUs (AMD EPYC).", "r²SCAN single point with independent-particle optics (32 atoms, 90 k-points, 1 k-point for the optics, 77 empty bands, spin-polarised): 76 s on 16 vCPUs (Intel Xeon).", "Together these used 97 vCPU-minutes."]}}